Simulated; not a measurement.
{"formula": "Ag2MgF4", "space_group": "Cmmm", "property": "lattice thermal conductivity", "of": {"temperature_K": 600}, "method": {"name": "the phonons' Boltzmann equation with three-phonon, four-phonon and isotope scattering, and wave-like tunnelling between branches, on forces from r²SCAN", "program": "The DFT code, phono3py 4.13 and FourPhonon 1.3, with our own scripts for the force constants", "known_error": "In our tests near 300 K, some in PBEsol, crystals that were too anharmonic for this method or had imaginary modes came out at 0.3 to 4 times the measured value."}, "notes": ["The crystal is taken as perfectly ordered, and any mixing of its elements on one kind of site, as in a solid solution, would usually lower the conductivity, and greatly if their masses differ widely.", "Wavevectors q are in the reciprocal axes of the conventional cell. After ≡ comes the shortest equivalent one.", "The remaining notes are on the crystal's structure and ground state.", "r²SCAN puts Cu's and Ag's filled d levels too high, so such a compound's gap is typically 1 to 2 eV too narrow, and can close."], "caution": "Some of these results are doubtful; see the notes after them.", "structure": {"cell": {"a": 7.576, "b": 9.608, "c": 3.04}, "sites": [["Ag", "4e", 0.25, 0.25, 0], ["Mg", "2c", 0.5, 0, 0.5], ["F", "4g", 0.3277, 0, 0], ["F", "4j", 0, 0.2948, 0.5]], "relaxed_in": "r²SCAN", "starting_structure": "a calculated one, made by putting other elements into a structure from the Materials Project or the Crystallography Open Database and relaxing it with the learned potential PET-OMat"}, "values": {"conductivity_W_per_m_K": null}, "ground_state": {"method": "r²SCAN", "program": "dft", "energy_above_hull_meV_per_atom": 67, "magnetic_order": "none"}, "notes_on_the_results": {"notes": ["The conductivity isn't settled, since in displacements as large as thermal motion's at 600 K the cubic forces are 36.2% of the harmonic ones, and we trust force constants of the lattice at rest only up to 30%. The fitted force constants give no imaginary phonon.", "Its phonons' widths are on average 26.9% of their frequencies, counting none as over 100%, where we trust this perturbation theory only up to 8%. Without four-phonon scattering, whose calculated rates are unsure once they are so high, the mean width would be 15.8%. The solution itself came to 0.78 W/(m K), as a mean over directions. That and the figures below may be far off, and count as no values. In our tests, crystals that were too anharmonic mostly came out at 0.4 to 0.9 times their measured conductivities, but CuI at 4 times. The force constants were fitted to the forces in 148 randomly displaced supercells, with Born charges found by perturbation theory with r²SCAN.", "By direction, the solution came to 0.62 W/(m K) along a, 0.68 along b and 1.06 along c.", "The heat capacity is 2.54 MJ/(m³ K). In displacements as large as classical thermal motion's, the cubic forces are 36% of the harmonic ones. The strongest bonds set that figure, which says little of a loosely held atom. Over all the modes, most of which carry little heat, the phonons' widths are on average 26.9% of their frequencies, and would be 15.8% without four-phonon scattering. Four-phonon collisions make 39% of the scattering of those that carry the heat.", "Half of the heat is carried by phonons below 78 cm⁻¹, and nine tenths below 387, in a spectrum that reaches 515. Half is carried by free paths of over 0.73 nm, in modes that hold 6.2% of the heat capacity. Half is carried by phonons that are faster than 1.9 km/s, and half by those that live longer than 0.30 ps. These medians follow whichever modes still carry the heat, so more scattering can raise them.", "By frequency, in steps of 50 cm⁻¹ from zero, the shares of the heat are 41, 17, 10, 7, 5, 5, 4, 2 and 6%, with 3% above 450. By branch, counted from the lowest at each wavevector, the first 6 carry 17, 18, 8, 4, 5 and 7%, and the other 15 together 40%.", "These are the 8 modes with the largest shares of the heat on this mesh of 1,862 wavevectors, each with its number of equivalent wavevectors, its frequency, speed and lifetime, and their joint share: branch 2 at q = (0, 0, 1/19), ×2, 9 cm⁻¹, 1.6 km/s, 23 ps, 1.1%; branch 2 at q = (1/7, 0, 0), ×2, 15 cm⁻¹, 2.3 km/s, 9.9 ps, 1.1%; branch 2 at q = (1/7, 0, 1/19), ×4, 17 cm⁻¹, 2.0 km/s, 7.8 ps, 1.1%; branch 2 at q = (1/7, 1/7, 0), ×4, 14 cm⁻¹, 1.7 km/s, 11 ps, 1.0%; branch 1 at q = (1/7, 1/7, 1/19), ×8, 15 cm⁻¹, 1.5 km/s, 5.8 ps, 0.8%; branch 2 at q = (1/7, 1/7, 1/19), ×8, 22 cm⁻¹, 2.1 km/s, 3.0 ps, 0.7%; branch 2 at q = (0, 1/7, 0), ×2, 11 cm⁻¹, 1.9 km/s, 12 ps, 0.7%; branch 3 at q = (0, 0, 1/19), ×2, 25 cm⁻¹, 4.0 km/s, 2.3 ps, 0.7%. The modes nearest Γ also stand for the longer waves that the mesh misses, so their shares, and those of the lowest frequencies, depend on the mesh. The four-phonon rates are sampled at random, so the lifetime and share of a mode that is scattered mostly that way can be far off.", "It would be 39% higher without four-phonon scattering, the same with one isotope of each element, and 1% lower by relaxation times, which treat every collision as resisting the flow. Tunnelling between modes gives 49% of it, or 0.38 W/(m K), which is left out of the shares of the heat above. Our own correction for the longest sound waves, which phono3py's mesh samples poorly, gives 3% of the conductivity. In grains of 100 nm, whose walls scatter every phonon, it is 0.77 W/(m K), or 99% as much. That includes 0.38 W/(m K) of tunnelling, which was calculated again with the walls' scattering added to the modes' widths. Of the heat in those grains, tunnelling aside, half is carried below 82 cm⁻¹ and nine tenths below 393, and the lowest three branches carry 42%. With tunnelling, the conductivity within such a grain is 0.60 W/(m K) along a, 0.67 along b and 1.04 along c. Tunnelling isn't calculated again for the mean values without four-phonon scattering and with one isotope of each element, but is held at 0.38 W/(m K).", "By the fitted force constants, the lowest optical mode at Γ is 45 cm⁻¹, with 79% of its kinetic energy on Ag and 11% on F; and the lowest mode of the waves that double the cell, at the zone-boundary point q = (1, 0, 0) ≡ (0, 1, 0), is 4 cm⁻¹, with 94% of its kinetic energy on Ag. Under 40 cm⁻¹ the fit can be off by tens of cm⁻¹, and can hide a weak instability. A mode can be low because its atoms are heavy, so these shares needn't show which atom is held most loosely.", "At 600 K its phonons are strongly damped. Heat then also shifts their frequencies, which is left out, and can change the value by a third or more.", "Its harmonic spectrum, by frozen waves, leaves it unsettled whether any mode is imaginary. The lowest came out at 8i cm⁻¹ at the zone-boundary point q = (1, 0, 0) ≡ (0, 1, 0).", "The remaining notes are on the crystal's structure and ground state.", "Another structure of this formula, one from Alexandria in space group I4/mmm, lies 30 meV per atom below the crystal."]}, "run_times": {"this_property": ["Drawing of randomly displaced supercells: 1 s on 4 vCPUs (Intel Xeon).", "r²SCAN single point, 134 runs: from 6 s (21 atoms, 18 k-points) to 26 s (35 atoms, 12 k-points) on 4 vCPUs (AMD EPYC), summing to 35 min.", "r²SCAN single point, 18 runs: from 9 s (21 atoms, 48 k-points) to 15 s (35 atoms, 3×3×3 k-mesh) on 16 vCPUs (AMD EPYC), summing to 3.2 min.", "r²SCAN DFPT permittivity and Born charges with their ground state (7 atoms, 144 k-points, further k-points of its own for the field's response): 19 s on 16 vCPUs (AMD EPYC).", "phono3py and FourPhonon, phonon Boltzmann transport with three-phonon scattering and randomly sampled four-phonon processes, after a fit of force constants to given forces (7 atoms, 1,862 three-phonon q-points): 6.1 min on 16 vCPUs (AMD EPYC).", "Together these used 4.9 vCPU-hours."]}}